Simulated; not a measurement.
{"formula": "SrNi2Al3", "space_group": "Cmcm", "property": "Bader charges", "method": {"name": "r²SCAN, with Bader's analysis of the density", "program": "our DFT code", "known_error": "In our tests on over 100 crystals, our DFT code's and VASP's mean charges of an element differed by 0.01 e in the median, and by about 0.3 e at most, in perchlorates, where our DFT code's match a calculation with all the electrons."}, "notes": ["Sites are numbered by element in the order of the structure's list, and are given only where an element's atoms differ by 0.05 e or more.", "A Bader charge is not an oxidation state: in a salt it's usually smaller, and in an alloy it also counts how the atoms share the space.", "Our own script averages the atoms' charges, and gives any maximum of the density on a bond between two like atoms of a non-metal or metalloid to those atoms.", "Electrons between the atoms, as in an electride, count as an atom's unless the density has a maximum there."], "values": {"mean_charges_e": {"Sr": 1.26, "Ni": -2.23, "Al": 1.07}, "charges_of_unlike_sites_e": {"Al1": 1.11, "Al2": 1.05}, "mean_basin_volumes_Å3": {"Sr": 19.3, "Ni": 23.4, "Al": 12.5}}, "structure": {"cell": {"a": 10.435, "b": 7.737, "c": 5.135}, "sites": [["Sr", "4c", 0, 0.1517, 0.25], ["Ni", "8e", 0.3053, 0, 0], ["Al", "4c", 0, 0.5662, 0.25], ["Al", "8g", 0.2035, 0.7753, 0.25]], "relaxed_in": "r²SCAN", "starting_structure": "a calculated one from the Alexandria database"}, "ground_state": {"method": "r²SCAN", "program": "our DFT code", "energy_above_hull_meV_per_atom": 15, "magnetic_order": "none"}, "run_times": {"this_property": ["Our DFT code, r²SCAN single point with Bader charges (12 atoms, 480 k-points): 17 s on 16 vCPUs (AMD EPYC)."]}}